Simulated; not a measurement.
{"formula": "TaPd2Te3", "space_group": "P2_1/m", "property": "relaxed structure and formation energy", "method": {"name": "r²SCAN+rVV10", "program": "dft", "known_error": "On layered crystals in our tests, it missed measured formation enthalpies by 0.08 eV per atom and volumes by 1.9% on average. Its competing phases and elements may have used any of our builds. Put on one zero, their energies agreed within 0.13 meV per atom in nine of ten, but about one magnetic run in fifty ended in another state."}, "notes": ["A learned potential took the relaxation's first steps, and DFT finished it. No distortion of lower symmetry was looked for, except any that an order of spins or orbitals brings, so the crystal may be unstable against one.", "The values with spin–orbit coupling rest on a further run, with no atom moved. All the others leave it out.", "The hull is built from a list of measured and predicted phases of these elements, in the same method. Most of those were relaxed by a learned potential and then loosely by DFT, which in a few left the potential's cell as it was.", "In our tests the cohesive energies of 22 transition metals missed by 0.4 eV per atom on average, and a compound carries its elements' errors in proportion.", "The states at the Fermi level are averaged over about 0.1 eV.", "A label such as Pd1 counts that element's sites, in the structure's order.", "The formation energy is relative to fcc Pd (ferromagnetic in r²SCAN+rVV10, unlike the real metal; the moments lower that metal by about 10 meV per Pd atom), bcc Ta and trigonal Te.", "Our list of phases has no other structure of this formula, so none was compared."], "values": {"formation_energy_eV_per_atom": -0.426, "energy_above_hull_meV_per_atom": 12, "cohesive_energy_eV_per_atom": 4.55, "band_gap_eV": 0.0, "states_at_fermi_level_per_eV_per_atom": 0.36, "unenhanced_sommerfeld_coefficient_mJ_per_K2_per_mol_of_atoms": 0.84, "density_g_per_cm3": 8.74, "volume_Å3_per_atom": 24.59, "magnetic_order": "none", "formation_energy_with_spin_orbit_eV_per_atom": -0.419, "band_gap_with_spin_orbit_eV": 0.0, "states_at_fermi_level_with_spin_orbit_per_eV_per_atom": 0.38, "dimensions_of_bonding": 2, "is_polar": false, "nearest_neighbours_Å": {"Pd–Te": 2.64, "Ta–Te": 2.75}, "neighbours": {"Pd1": "4 Te (1 at 2.66, 2 at 2.69 and 1 at 2.97 Å), 2 Pd at 2.71 Å and 3 Ta (1 at 2.85 and 2 at 2.88 Å)", "Pd2": "4 Te (2 at 2.64, 1 at 2.65 and 1 at 2.78 Å), 2 Pd at 2.88 Å and 2 Ta at 2.94 Å [PdTe₄ tetrahedron, angles 91 to 119°]", "Ta": "5 Te (1 at 2.75, 2 at 2.85 and 2 at 2.87 Å) and 5 Pd (1 at 2.85, 2 at 2.88 and 2 at 2.94 Å)", "Te1": "3 Pd (2 at 2.64 and 1 at 2.78 Å) and 1 Ta at 2.75 Å", "Te2": "3 Pd (2 at 2.69 and 1 at 2.97 Å) and 2 Ta at 2.87 Å", "Te3": "2 Pd at 2.65 and 2.66 Å and 2 Ta at 2.85 Å"}, "shortest_distances_of_other_pairs_Å": {"Ta–Ta": 3.75}, "lowest_mixture_of_other_formulas": [{"formula": "Ta2Pd3Te5", "space_group": "Pnma", "share_of_atoms": 0.833, "formation_energy_eV_per_atom": -0.45, "structure_is_from": "the Materials Project"}, {"formula": "Pd3Te2", "space_group": "R32", "share_of_atoms": 0.104, "formation_energy_eV_per_atom": -0.389, "structure_is_from": "OQMD"}, {"formula": "PdTe2", "space_group": "P-3m1", "share_of_atoms": 0.062, "formation_energy_eV_per_atom": -0.349, "structure_is_from": "the Materials Project"}], "energy_above_that_mixture_meV_per_atom": 12}, "structure": {"cell": {"a": 7.746, "b": 3.753, "c": 10.492, "beta": 104.69}, "sites": [["Pd", "2e", 0.0566, 0.25, 0.4267], ["Pd", "2e", 0.6061, 0.25, 0.091], ["Ta", "2e", 0.2127, 0.25, 0.7032], ["Te", "2e", 0.5728, 0.25, 0.8204], ["Te", "2e", 0.6966, 0.25, 0.4768], ["Te", "2e", 0.9591, 0.25, 0.1651]], "relaxed_in": "r²SCAN+rVV10", "before_relaxation": {"source": "a calculated one from the Alexandria database", "space_group": "P2_1/m", "cell": {"a": 7.978, "b": 3.767, "c": 10.798, "beta": 106.25}, "sites": [["Pd", "2e", 0.057, 0.25, 0.4292], ["Pd", "2e", 0.6064, 0.25, 0.0913], ["Ta", "2e", 0.2138, 0.25, 0.7021], ["Te", "2e", 0.5693, 0.25, 0.8233], ["Te", "2e", 0.6967, 0.25, 0.4728], ["Te", "2e", 0.9546, 0.25, 0.1711]]}}, "notes_on_the_results": {"notes": ["Through its 4 Te, Pd1 shares edges with 2 Pd and 3 Ta, and corners with 3 Pd (Pd–Te–Pd 89 to 108°) and 2 Ta. Through its 4 Te, Pd2 shares edges with 2 Pd and 2 Ta, and corners with 3 Pd (Pd–Te–Pd 91 to 108°) and 1 Ta. Through its 5 Te, Ta shares edges with 5 Pd and 2 Ta, and corners with 3 Pd.", "The strongest bonds, judged by their lengths, form layers, and the shortest contact between those is Te–Te at 3.71 Å.", "No lower state came from starting with parallel or opposed spins."]}, "run_times": {"relaxation_and_ground_state": ["The learned potential PET-MAD, first guess at the structure, which DFT may not use (12 atoms): 15 s on 4 vCPUs (AMD EPYC).", "r²SCAN+rVV10 single point (12 atoms, 30 k-points, spin-polarised): 19 s on 4 vCPUs (AMD EPYC).", "r²SCAN+rVV10 single point, 11 runs (light settings): from 6 s (12 atoms, 120 k-points) to 35 s (24 atoms, 60 k-points, spin-polarised) on 16 vCPUs (AMD EPYC), summing to 3.0 min.", "r²SCAN+rVV10 relaxation, 2 runs (12 atoms): 27 s (120 k-points, 10 steps) and 29 s (320 k-points, 5 steps) on 16 vCPUs (AMD EPYC).", "r²SCAN+rVV10 single point with band energies (12 atoms, 144 k-points, bands at 234 k-points): 19 s on 16 vCPUs (AMD EPYC).", "r²SCAN+rVV10 single point with density of states (12 atoms, 70 k-points, 560-point k-mesh for the density of states): 17 s on 16 vCPUs (AMD EPYC).", "r²SCAN+rVV10+SOC single point with density of states (12 atoms, 70 k-points, 560-point k-mesh for the density of states): 59 s on 16 vCPUs (AMD EPYC).", "Together these used 90 vCPU-minutes."]}}